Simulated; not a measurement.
{"subject": "Diffusion of one Ni adatom on Cu(111) under 3% of biaxial compression", "series": ["Adatoms on Cu(111) under 3% of biaxial compression, in which the adatom changes", "Ni adatoms on Cu(111), under strain, in which the biaxial strain changes"], "substrate": "The cell has Cu₆₄ and one adatom, in 9.77 × 9.77 Å at 60°, and is 21.7 Å high. It was cut from the fcc crystal (a = 3.561 Å in r²SCAN+rVV10), with close-packed rows along x, and its lowest 32 atoms are held. The clean slab was relaxed in each semilocal method, also from one random shake, which found nothing lower by over 0.02 eV. No other reconstruction was tried, whatever the real face does.", "method": {"r²SCAN+rVV10": "Plane-wave PAW in the DFT code, with a cutoff of 510 eV (the middle of a smooth one), 3 × 3 k-points centred on Γ, Gaussian smearing of 0.15 eV extrapolated to zero, and a dipole correction. Spin is collinear, with a free moment. Each site and saddle is converged to 0.03 eV/Å on DFT's own forces, and each saddle's DFT curvature along its path is negative or nearly zero, unless a doubt says otherwise. Forces had an SCF tolerance of 1e-6 eV an atom, which is looser than the default. Each energy had the default, and the program's search for lower electronic states.", "PBEsol": "Converged in the same way at its own lattice constant (+0.1%), with a cutoff of 420 eV. Its points began at r²SCAN+rVV10's, and it had no search of its own for other sites or paths.", "RPBE": "Converged in the same way at its own lattice constant (+3.2%), with a cutoff of 420 eV. Its points began at r²SCAN+rVV10's, and it had no search of its own for other sites or paths.", "search": "The learned potential PET-OMat-S v1.0.0, corrected to this case's 11 r²SCAN+rVV10 points, proposed the structures. From 6 unlike places it found 2 sites and traced 1 path between sites, and 4 exchanges with one surface atom, of which DFT followed the lowest if it came within about 0.6 eV of the hops. Every energy here is DFT's, but which sites a saddle joins, and the stability of each point in other directions, rest on that corrected potential. An exchange that DFT didn't follow can still end far below the adatom's lowest site.", "left_out": "The energies have no zero-point or thermal part, and no spin–orbit coupling. The cell is neutral, and the surface has no defects but those named."}, "known_errors": ["No measurement on a strained, capped, alloyed or partly covered metal was compared. Against 87 measured barriers on flat faces, mostly of metals, r²SCAN+rVV10's median error is 26% (0.08 eV), more often too high than too low, which misses our mark of 20%. Between cases that share an adatom or a substrate and differ by over 0.1 eV, it has the right order in 169 of 186 pairs, with a mean error of 47% of the mean difference. The measurements have errors too, and those of different laboratories sometimes differ severalfold. On the 67 that all three have, the median errors are 25% in r²SCAN+rVV10, 26% in PBEsol and 19% in RPBE.", "Against 26 measured adsorption energies of metal atoms, nearly all on metals, r²SCAN+rVV10's median error is 26% (0.53 eV; always guessing the measured median gives 15%), and it binds too strongly in 21. That misses our mark of 10%.", "A harder search from other starts, begun on another potential, was made for 24 random cases of this sort. It changed none of 31 barriers by over 0.03 eV, and 2 more had a value in only one of the searches. Rearranged structures are only met by chance, and it met one over 0.1 eV below the usual search's lowest in 1 of those cases. In one its lowest site was 1.6 eV (20%) higher.", "In 15 random cases on flat metals, two more layers with a finer k-mesh and more vacuum changed barriers by a mean of 0.01 eV (2% of their mean size) and at most 0.03 eV, and adsorption energies by a mean of 0.04 eV (1% or less of their mean size) and at most 0.14 eV. In 1 case the larger cell gave no barrier. In one more the two cells' lowest sites were unlike structures, 2.8 eV apart.", "In 11 random cases on flat metals, a wider cell changed barriers by a mean of 0.01 eV (3% of their mean size) and at most 0.07 eV, and adsorption energies by a mean of 0.04 eV (1% of their mean size) and at most 0.11 eV. In one more the two cells' lowest sites were unlike structures, 1.1 eV apart."], "meanings": "An adsorption energy is from the clean slab and the free atom, and is negative where the atom binds. A barrier for hopping is the highest saddle on the lowest route that was found from the adatom's lowest site to a copy of it, less that site's energy. A structure counts as rearranged, and not as a site, if an atom of the slab has left its place, or if the adatom lies over 2 Å below where it would touch the slab from above (by covalent radii).", "energies_eV": {"barrier for hopping, in the easiest direction": {"r²SCAN+rVV10": 0.037, "PBEsol": 0.033, "RPBE": 0.026}, "adsorption energy": {"r²SCAN+rVV10": -3.138, "PBEsol": -3.661, "RPBE": -2.567}}, "agreement_between_methods": ["The barrier for hopping spans 0.011 eV among these 3 methods, or 34% of their mean size.", "The adsorption energy spans 1.094 eV among these 3 methods, or 35% of their mean size.", "They agree on the sign of each energy that more than one of them gives."], "rates_per_second": {"about": "At 25, 100, 250 and 400 °C, for crossing one copy of that saddle from the site that its barrier counts from, by transition-state theory with no tunnelling or recrossing. Every method takes r²SCAN+rVV10's prefactors, which treat the adatom alone, on a held slab, as a quantum harmonic oscillator. The prefactors haven't been checked against measurements, and an error of 0.1 eV in a barrier changes a rate 49-fold at 25 °C and 5.6-fold at 400 °C.", "hopping, in the easiest direction": {"prefactor": "2.1e12, 2.1e12, 2.1e12, 2.1e12 (from vibrations of 2.6, 2.9 and 6.1 THz at the site, and 3.6 and 6.2 THz across the saddle)", "note": "The barrier is under 3 kT from 25 °C in r²SCAN+rVV10, PBEsol and RPBE. The motion is then no longer by separate hops, and the rate is only a scale.", "r²SCAN+rVV10": "5.0e11, 6.7e11, 9.3e11, 1.1e12", "PBEsol": "5.8e11, 7.6e11, 1.0e12, 1.2e12", "RPBE": "7.7e11, 9.4e11, 1.2e12, 1.3e12", "fastest_over_slowest": "1.5, 1.4, 1.3, 1.2"}}, "routes_in_r²SCAN+rVV10": {"barrier for hopping, in the easiest direction": "Routes of this height span the whole plane. On the corrected potential one of them has 2 moves, of 1.4 and 1.4 Å, and advances by (-2.4, 0.0) Å."}, "sites_and_saddles_in_r²SCAN+rVV10": {"lowest site": {"place": "an fcc hollow (above no atom of the second layer)", "nearest_neighbours_A": "1 Cu at 2.33, 1 Cu at 2.34, 1 Cu at 2.36", "height_over_the_clean_slab's_outermost_atom_A": 1.81, "most_displaced_atom_of_the_slab": "Cu, by 0.05 Å", "adatom's_Bader_charge_e": 0.14, "adatom's_Hirshfeld_moment_muB": 1.04, "cell's_moment_muB": 0.98, "change_in_the_work_function_eV": -0.63, "atoms_around_the_adatom_A": "Ni 0.00 0.00 0.00; Cu 1.22 -0.74 -1.85; Cu -0.03 1.43 -1.85; Cu -1.27 -0.73 -1.84; Cu 2.40 1.39 -1.77; Cu -0.03 -2.83 -1.78; Cu -2.46 1.39 -1.78; Cu 3.64 -0.72 -1.82; Cu 1.19 3.52 -1.82; Cu 1.19 0.69 -3.92; Cu 2.42 -2.84 -1.82; Cu -1.25 3.52 -1.82; Cu -0.03 -1.43 -3.92; Cu -1.25 0.69 -3.92; Cu -2.48 -2.84 -1.82; Cu -3.70 -0.72 -1.82"}, "saddle of the hop": {"energy_over_the_lowest_site_eV": 0.037, "place": "a bridge", "nearest_neighbours_A": "1 Cu at 2.29, 1 Cu at 2.30, 1 Cu at 2.61, 1 Cu at 2.75", "height_over_the_clean_slab's_outermost_atom_A": 1.8, "most_displaced_atom_of_the_slab": "Cu, by 0.12 Å", "adatom's_Bader_charge_e": 0.14, "adatom's_Hirshfeld_moment_muB": 1.06, "cell's_moment_muB": 1.0, "change_in_the_work_function_eV": -0.61, "adatom's_rough_share_of_the_motion_along_the_path": 0.97, "atoms_around_the_adatom_A": "Ni 0.00 0.00 0.00; Cu -0.72 1.05 -1.90; Cu 0.56 -1.16 -1.90; Cu 1.72 0.98 -1.71; Cu -1.87 -1.09 -1.70; Cu 0.53 3.13 -1.79; Cu 2.99 -1.12 -1.79; Cu -3.14 1.00 -1.80; Cu -0.69 -3.24 -1.80; Cu 0.54 0.30 -3.93; Cu -1.92 3.13 -1.81; Cu 1.76 -3.24 -1.81"}, "other site 1": {"energy_over_the_lowest_site_eV": 0.012, "place": "an hcp hollow (above an atom of the second layer)", "nearest_neighbours_A": "2 Cu at 2.34, 1 Cu at 2.36", "height_over_the_clean_slab's_outermost_atom_A": 1.83, "most_displaced_atom_of_the_slab": "Cu, by 0.04 Å", "adatom's_Bader_charge_e": 0.15, "adatom's_Hirshfeld_moment_muB": 1.05, "cell's_moment_muB": 0.99, "change_in_the_work_function_eV": -0.64, "atoms_around_the_adatom_A": "Ni 0.00 0.00 0.00; Cu 0.04 -1.42 -1.86; Cu -1.21 0.74 -1.86; Cu 1.28 0.74 -1.85; Cu -2.40 -1.39 -1.79; Cu 0.04 2.84 -1.80; Cu 2.47 -1.39 -1.80; Cu 0.03 0.02 -3.95; Cu -3.63 0.72 -1.83; Cu -1.19 -3.51 -1.83; Cu -2.41 2.85 -1.83; Cu 1.26 -3.51 -1.83; Cu 2.48 2.85 -1.83; Cu 3.71 0.73 -1.83"}}, "clean_surface": {"work_function_eV": {"r²SCAN+rVV10": 5.09, "PBEsol": 5.06, "RPBE": 4.65}, "top_layer's_d_band_centre_from_the_Fermi_level_eV": {"r²SCAN+rVV10": {"Cu": -2.75}}}, "free_atom": {"moment_muB": {"r²SCAN+rVV10": 2.0, "PBEsol": 2.0, "RPBE": 2.0}}, "notes_on_the_results": {"doubts": ["The methods give the adatom unlike spins at its lowest site, with 1.0 μB in r²SCAN+rVV10, 0.0 μB in PBEsol and 0.3 μB in RPBE."]}, "run_times": ["r²SCAN+rVV10 relaxation of a bulk metal in the DFT code (1 atoms): 8 s on 8 vCPUs (AMD EPYC).", "r²SCAN+rVV10 relaxation of a clean slab (64 atoms): 264 s on 16 vCPUs (AMD EPYC).", "search for sites and paths on the learned potential PET-OMat-S v1.0.0 (65 atoms): 192 s on 8 vCPUs (AMD EPYC).", "r²SCAN+rVV10 single points that steer the search in the DFT code, 3 runs (65 atoms): 14 to 25 s each on one H100.", "search for sites and paths on the learned potential PET-OMat-S v1.0.0, corrected to the DFT points so far, 3 runs (65 atoms): 45 to 89 s each on 8 vCPUs (AMD EPYC, Intel Xeon).", "r²SCAN+rVV10 points that settle a minimum, and its search for lower states, in the DFT code, 2 runs (65 atoms): 43 to 82 s each on one H100.", "r²SCAN+rVV10 points that settle a saddle, and its search for lower states, in the DFT code (65 atoms): 204 s on one H100.", "r²SCAN+rVV10 single point of a clean slab, with the search for lower states, in the DFT code (64 atoms): 572 s on 16 vCPUs (AMD EPYC 9755).", "r²SCAN+rVV10 states of a free atom in the DFT code (1 atoms): 150 s on 8 vCPUs (AMD EPYC).", "r²SCAN+rVV10 single points for the adatom's vibrations in the DFT code, 2 runs (65 atoms): 45 to 54 s each on one H100.", "PBEsol relaxation of a bulk metal in the DFT code (1 atoms): 7 s on 8 vCPUs (AMD EPYC).", "PBEsol relaxation of a clean slab, 2 runs (64 atoms): 10 to 132 s each on 16 vCPUs (AMD EPYC).", "PBEsol single point of a clean slab, with the search for lower states, in the DFT code (64 atoms): 185 s on 16 vCPUs (AMD EPYC).", "PBEsol states of a free atom in the DFT code (1 atoms): 58 s on 8 vCPUs (AMD EPYC).", "PBEsol points that settle a minimum, and its search for lower states, in the DFT code, 2 runs (65 atoms): 34 to 48 s each on one H100.", "PBEsol points that settle a saddle, and its search for lower states, in the DFT code (65 atoms): 51 s on one H100.", "RPBE relaxation of a bulk metal in the DFT code (1 atoms): 6 s on 8 vCPUs (AMD EPYC).", "RPBE relaxation of a clean slab, 2 runs (64 atoms): 21 to 143 s each on 16 vCPUs (AMD EPYC).", "RPBE single point of a clean slab, with the search for lower states, in the DFT code (64 atoms): 202 s on 16 vCPUs (AMD EPYC).", "RPBE states of a free atom in the DFT code (1 atoms): 18 s on 8 vCPUs (AMD EPYC).", "RPBE points that settle a minimum, and its search for lower states, in the DFT code, 2 runs (65 atoms): 36 to 45 s each on one H100.", "RPBE points that settle a saddle, and its search for lower states, in the DFT code (65 atoms): 50 s on one H100."]}